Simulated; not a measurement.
{"formula": "MgRhTeO6", "space_group": "P-31c", "property": "band gap", "method": {"name": "HSE06, without phonons or spin–orbit coupling", "program": "dft", "known_error": "In our one test on a magnet of a 4d or 5d metal HSE06's gap was about 2 eV wider than the measured one, and in 44 magnetic insulators of 3d metals it missed by 0.7 eV on average."}, "notes": ["The least direct gap is taken within one spin.", "HSE06 with spin–orbit coupling isn't set up here for magnets.", "Spin–orbit coupling, which is left out, may change this gap.", "An atomic sphere holds only a third to three quarters of a 4d or 5d ion's spin.", "The remaining notes are on the crystal's structure and ground state.", "Without a U, r²SCAN can turn an insulating oxide or halide with moments into a metal.", "The magnetic orders were compared without spin–orbit coupling, which is strong on Rh, and can change which is lowest.", "r²SCAN can give a metal moments that are too large, or that the real one lacks, and can choose the wrong order."], "caution": "Some of these results are doubtful; see the notes after them.", "values": {"band_gap_eV": 0.71, "gap_type": "indirect", "valence_top_at": "M", "conduction_bottom_at": "Γ", "least_direct_gap_eV": 1.02, "least_direct_gap_at": "Γ", "band_gap_with_spin_orbit_eV": null, "sizes_of_the_largest_moments_within_atomic_spheres_μB": {"Rh": 0.58}}, "structure": {"cell": {"a": 5.1, "c": 8.914}, "sites": [["Mg", "2b", 0, 0, 0], ["Rh", "2c", "1/3", "2/3", 0.25], ["Te", "2d", "2/3", "1/3", 0.25], ["O", "12i", 0.0068, 0.3519, 0.6329]], "relaxed_in": "r²SCAN", "starting_structure": "a calculated one from the Alexandria database"}, "ground_state": {"method": "r²SCAN", "program": "dft", "energy_above_hull_meV_per_atom": 57, "band_gap_eV": 0.0, "band_gap_with_spin_orbit_eV": 0.0, "magnetic_order": "ferromagnetic"}, "notes_on_the_results": {"notes": ["Both edges belong to the minority spin.", "HSE06 can hold up moments and open a false gap in a compound of a 4d or 5d metal that is really a metal, as many ruthenates and molybdates are.", "The structure was relaxed as a metal's, since r²SCAN leaves it no gap."]}, "run_times": {"this_property": ["HSE06 single point with band energies, 2 runs (18 atoms, 75 k-points, spin-polarised): 88 s (bands at 10 k-points) and 99 s (bands at 6 k-points) on 16 vCPUs (AMD EPYC).", "PBEsol+U single point, 6 runs (18 atoms, 18 k-points, spin-polarised): 10 to 19 s each on 4 vCPUs (AMD EPYC), summing to 84 s.", "PBEsol+U search for the lowest filling of the orbitals (18 atoms, 18 k-points, spin-polarised, light settings): 73 s on 4 vCPUs (AMD EPYC).", "HSE06 single point with band energies (18 atoms, 75 k-points, bands at 10 k-points, spin-polarised): 9.6 min on 16 vCPUs (AMD EPYC).", "Together these used 3.6 vCPU-hours."]}}